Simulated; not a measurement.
{"formula": "NaLi3(NH2)4", "space_group": "I-4", "property": "band gap", "method": {"name": "HSE06, without phonons or spin–orbit coupling, but for the values that name the coupling", "program": "dft"}, "notes": ["Coordinates of k are in the reciprocal axes of the conventional cell."], "values": {"band_gap_eV": 4.17, "gap_type": "indirect", "valence_top_at": "zone-boundary point k = (0.5, 0.5, 0)", "conduction_bottom_at": "Γ", "least_direct_gap_eV": 4.32, "least_direct_gap_at": "Γ", "band_gap_with_spin_orbit_eV": 4.17}, "structure": {"cell": {"a": 4.993, "c": 11.474}, "sites": [["Na", "2a", 0, 0, 0], ["Li", "2c", 0, 0.5, 0.25], ["Li", "4e", 0, 0, 0.2386], ["N", "8g", 0.2322, 0.2584, 0.3519], ["H", "8g", 0.0771, 0.6767, 0.6383], ["H", "8g", 0.0958, 0.2566, 0.4184]], "relaxed_in": "r²SCAN", "starting_structure": "a calculated one from the Materials Project"}, "ground_state": {"method": "r²SCAN", "program": "dft", "energy_above_hull_meV_per_atom": 0, "band_gap_eV": 3.21, "magnetic_order": "none"}, "notes_on_the_results": {"notes": ["Spin–orbit coupling doesn't change the gap in r²SCAN on this structure, and so is taken not to change HSE06's."], "on_the_method": {"known_error": "In our tests on crystals other than halides to which it gave 4 to 6 eV, HSE06 missed 14 measured band gaps by 0.4 eV on average, nearly always too narrow, and 28 edges of absorption by as much, either way."}}, "run_times": {"this_property": ["HSE06 single point with band energies (16 atoms, 32 k-points, bands at 2 k-points): 10 s on 16 vCPUs (AMD EPYC).", "r²SCAN+SOC single point with band energies (16 atoms, 75 k-points, with a search for the band edges over many further k-points): 13 s on 16 vCPUs (AMD EPYC).", "Together these used 6.1 vCPU-minutes.", "Of these, the runs added for a study of the band edges with spin–orbit coupling (methods run: r²SCAN+SOC) used 3.5 vCPU-minutes.", "A calculation may also rest on runs that weren't added for it."]}}